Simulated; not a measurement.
{"series": "Pt on Zr's site in different crystals", "what_changes": "the host, in order of its band gap", "about": "These values are gathered from the members' own records, and the series may have further members that aren't given here. A pair of members is compared in the methods that have both. The methods disagree on it if two put it in opposite orders, each by more than any stated margin, and it's otherwise too close to tell if one is within that margin. Signs are counted likewise. A percentage is null where the mean size is within the margin. Agreement between methods doesn't show that they're right.", "quantities": [{"quantity": "the donor level, at which it stops being positive, in eV below the conduction-band bottom", "methods_and_checks": ["Each member is one guest atom in a supercell at one k-point, corrected for the cell's size, and usually by a larger cell in r²SCAN, which in narrow gaps has four. With VASP its structures were searched for in PBEsol and relaxed in r²SCAN, with rVV10 where that is named. The hybrids HSE06 and DD-RSH-CAM, in our DFT code, start mainly from those and from each other's, and r²SCAN's levels are set against HSE06's band edges, so the three aren't independent. Spin–orbit coupling is left out. Where an element has several sites, members may be on different ones. A value that isn't settled is left out, and the members' own records have further doubts. On 104 measured levels r²SCAN was 14% of the gap off on average, which passed our mark. It missed on 3d metals on a site and in Ge. On 105 measured levels HSE06 was 13% of the gap off on average, which passed our mark. It missed on 3d metals on a site, on interstitials and in Ge. On 98 measured levels DD-RSH-CAM was 16% of the gap off on average, which passed our mark. It missed on 3d metals on a site, on interstitials, in Ge, on single acceptors, on interstitial hydrogen and on 3d metals. The tests of the method as it's run here weren't blind: the calculation, and our rules for which values count, were refined after results on those cases had been seen, though nothing was fitted to them. In earlier blind tests against measurement, all three passed our mark on hydrogen and missed it on single donors, and r²SCAN passed it on 3d metals and missed it on single acceptors. A level in the gap is never negative, so the tally of signs says nothing here."], "members": [{"member": "Pb2ZrTiO6 (R3m)", "note": "It rests on a trapped carrier's orbital in r²SCAN. It isn't settled in HSE06 and DD-RSH-CAM.", "r²SCAN": 3.17}, {"member": "ZrO2 (P2_1/c)", "note": "It was also given starting structures that our other runs suggested, which other members may have lacked.", "r²SCAN": 4.17, "HSE06": 4.38, "DD-RSH-CAM": 4.64}, {"member": "HfZrO4 (Cmmm)", "note": "It is (+2/0) in DD-RSH-CAM.", "r²SCAN": 4.24, "HSE06": 4.53, "DD-RSH-CAM": 5.17}, {"member": "HfZrO4 (P-1)", "note": "It was also given starting structures that our other runs suggested, which other members may have lacked.", "r²SCAN": 4.39, "HSE06": 4.6, "DD-RSH-CAM": 4.9}, {"member": "ZrO2 (Pca2_1)", "note": "It was also given starting structures that our other runs suggested, which other members may have lacked.", "r²SCAN": 4.27, "HSE06": 4.42, "DD-RSH-CAM": 4.66}, {"member": "HfZrO4 (P2_1)", "r²SCAN": 4.55, "HSE06": 4.69, "DD-RSH-CAM": 4.95}, {"member": "ZrO2 (P4_2/nmc)", "note": "It is (+3/0) in HSE06 and DD-RSH-CAM.", "r²SCAN": 4.04, "HSE06": 4.17, "DD-RSH-CAM": 4.47}], "agreement": {"margin": 0.05, "all methods": {"on_each_member's_sign": {"agree": 6, "disagree": 0}, "on_each_pair's_order": {"agree": 10, "disagree": 2, "too_close_to_tell": 3}}, "HSE06 against r²SCAN": {"on_each_member's_sign": {"agree": 6, "disagree": 0}, "on_each_pair's_order": {"agree": 13, "disagree": 0, "too_close_to_tell": 2}, "mean_difference": 0.188, "mean_absolute_difference_as_percent_of_the_mean_size": 4.4, "mean_absolute_difference_in_changes_between_members_as_percent_of_their_mean_size": 33.0}, "DD-RSH-CAM against r²SCAN": {"on_each_member's_sign": {"agree": 6, "disagree": 0}, "on_each_pair's_order": {"agree": 10, "disagree": 2, "too_close_to_tell": 3}, "mean_difference": 0.522, "mean_absolute_difference_as_percent_of_the_mean_size": 12.2, "mean_absolute_difference_in_changes_between_members_as_percent_of_their_mean_size": 94.8}}}, {"quantity": "the acceptor level, at which it turns negative, in eV above the valence-band top", "methods_and_checks": ["Each member is one guest atom in a supercell at one k-point, corrected for the cell's size, and usually by a larger cell in r²SCAN, which in narrow gaps has four. With VASP its structures were searched for in PBEsol and relaxed in r²SCAN, with rVV10 where that is named. The hybrids HSE06 and DD-RSH-CAM, in our DFT code, start mainly from those and from each other's, and r²SCAN's levels are set against HSE06's band edges, so the three aren't independent. Spin–orbit coupling is left out. Where an element has several sites, members may be on different ones. A value that isn't settled is left out, and the members' own records have further doubts. On 104 measured levels r²SCAN was 14% of the gap off on average, which passed our mark. It missed on 3d metals on a site and in Ge. On 105 measured levels HSE06 was 13% of the gap off on average, which passed our mark. It missed on 3d metals on a site, on interstitials and in Ge. On 98 measured levels DD-RSH-CAM was 16% of the gap off on average, which passed our mark. It missed on 3d metals on a site, on interstitials, in Ge, on single acceptors, on interstitial hydrogen and on 3d metals. The tests of the method as it's run here weren't blind: the calculation, and our rules for which values count, were refined after results on those cases had been seen, though nothing was fitted to them. In earlier blind tests against measurement, all three passed our mark on hydrogen and missed it on single donors, and r²SCAN passed it on 3d metals and missed it on single acceptors. A level in the gap is never negative, so the tally of signs says nothing here."], "members": [{"member": "Pb2ZrTiO6 (R3m)", "note": "It is (0/−4) in r²SCAN. It isn't settled in HSE06 and DD-RSH-CAM.", "r²SCAN": 2.25}, {"member": "ZrO2 (P2_1/c)", "note": "It is (0/−2) in each method. It was also given starting structures that our other runs suggested, which other members may have lacked.", "r²SCAN": 2.94, "HSE06": 2.9, "DD-RSH-CAM": 3.43}, {"member": "HfZrO4 (Cmmm)", "r²SCAN": 3.3, "HSE06": 3.34, "DD-RSH-CAM": 3.86}, {"member": "HfZrO4 (P-1)", "note": "It is (0/−2) in each method. It was also given starting structures that our other runs suggested, which other members may have lacked.", "r²SCAN": 2.94, "HSE06": 2.96, "DD-RSH-CAM": 3.51}, {"member": "ZrO2 (Pca2_1)", "note": "It is (0/−2) in HSE06. It was also given starting structures that our other runs suggested, which other members may have lacked.", "r²SCAN": 2.85, "HSE06": 2.91, "DD-RSH-CAM": 3.42}, {"member": "HfZrO4 (P2_1)", "r²SCAN": 2.82, "HSE06": 2.88, "DD-RSH-CAM": 3.39}, {"member": "ZrO2 (P4_2/nmc)", "note": "It is (0/−2) in each method.", "r²SCAN": 3.11, "HSE06": 3.0, "DD-RSH-CAM": 3.44}], "agreement": {"margin": 0.05, "all methods": {"on_each_member's_sign": {"agree": 6, "disagree": 0}, "on_each_pair's_order": {"agree": 6, "disagree": 1, "too_close_to_tell": 8}}, "HSE06 against r²SCAN": {"on_each_member's_sign": {"agree": 6, "disagree": 0}, "on_each_pair's_order": {"agree": 9, "disagree": 0, "too_close_to_tell": 6}, "mean_difference": 0.005, "mean_absolute_difference_as_percent_of_the_mean_size": 1.8, "mean_absolute_difference_in_changes_between_members_as_percent_of_their_mean_size": 36.8}, "DD-RSH-CAM against r²SCAN": {"on_each_member's_sign": {"agree": 6, "disagree": 0}, "on_each_pair's_order": {"agree": 7, "disagree": 1, "too_close_to_tell": 7}, "mean_difference": 0.515, "mean_absolute_difference_as_percent_of_the_mean_size": 17.2, "mean_absolute_difference_in_changes_between_members_as_percent_of_their_mean_size": 45.6}}}, {"quantity": "formation energy from the elements at 0 K, with the Fermi level in mid-gap, in eV", "methods_and_checks": ["The guest comes from its element at 0 K, and any atom that it replaces returns to its own, so no compound limits their chemical potentials. The Fermi level is in the middle of HSE06's gap, and each method has its own lowest charge there. The elements have r²SCAN's structures and magnetic orders in each method, but for weak moments and moves worth under 0.05 eV, and any change that r²SCAN found in a larger supercell is added in each. Unless it's noted otherwise, the r²SCAN and rev-vdW-DF2 values are VASP's, shifted by our DFT code's difference from it on single points in r²SCAN. The HSE06 value comes from the same code and supercells as its levels, with no dispersion forces. The rev-vdW-DF2 value comes from single points in VASP on r²SCAN's structures and spins, at each charge within 0.5 eV of the lowest in r²SCAN. HSE06's and rev-vdW-DF2's formation energies haven't been checked against measurements."], "members": [{"member": "Pb2ZrTiO6 (R3m)", "r²SCAN": 9.35, "rev-vdW-DF2": 8.98}, {"member": "ZrO2 (P2_1/c)", "note": "HSE06's value rests on elemental Pt and Zr, and a hybrid is poorly suited to a metal with partly filled d bands. It was also given starting structures that our other runs suggested, which other members may have lacked.", "r²SCAN": 10.5, "HSE06": 10.44, "rev-vdW-DF2": 10.12}, {"member": "HfZrO4 (Cmmm)", "note": "HSE06's value rests on elemental Pt and Zr, and a hybrid is poorly suited to a metal with partly filled d bands.", "r²SCAN": 9.68, "HSE06": 9.61, "rev-vdW-DF2": 9.28}, {"member": "HfZrO4 (P-1)", "note": "HSE06's value rests on elemental Pt and Zr, and a hybrid is poorly suited to a metal with partly filled d bands. It was also given starting structures that our other runs suggested, which other members may have lacked.", "r²SCAN": 10.52, "HSE06": 10.44, "rev-vdW-DF2": 10.13}, {"member": "ZrO2 (Pca2_1)", "note": "HSE06's value rests on elemental Pt and Zr, and a hybrid is poorly suited to a metal with partly filled d bands. It was also given starting structures that our other runs suggested, which other members may have lacked.", "r²SCAN": 10.5, "HSE06": 10.39, "rev-vdW-DF2": 10.12}, {"member": "HfZrO4 (P2_1)", "note": "The charge in mid-gap is −1 in r²SCAN, 0 in HSE06, −1 in rev-vdW-DF2. HSE06's value rests on elemental Pt and Zr, and a hybrid is poorly suited to a metal with partly filled d bands.", "r²SCAN": 10.56, "HSE06": 10.45, "rev-vdW-DF2": 10.19}, {"member": "ZrO2 (P4_2/nmc)", "note": "HSE06's value rests on elemental Pt and Zr, and a hybrid is poorly suited to a metal with partly filled d bands.", "r²SCAN": 10.83, "HSE06": 10.69, "rev-vdW-DF2": 10.46}], "agreement": {"margin": 0.1, "all methods": {"on_each_member's_sign": {"agree": 7, "disagree": 0}, "on_each_pair's_order": {"agree": 15, "disagree": 0, "too_close_to_tell": 6}}, "rev-vdW-DF2 against r²SCAN": {"on_each_member's_sign": {"agree": 7, "disagree": 0}, "on_each_pair's_order": {"agree": 15, "disagree": 0, "too_close_to_tell": 6}, "mean_difference": -0.38, "mean_absolute_difference_as_percent_of_the_mean_size": 3.7, "mean_absolute_difference_in_changes_between_members_as_percent_of_their_mean_size": 2.3}, "HSE06 against r²SCAN": {"on_each_member's_sign": {"agree": 6, "disagree": 0}, "on_each_pair's_order": {"agree": 9, "disagree": 0, "too_close_to_tell": 6}, "mean_difference": -0.095, "mean_absolute_difference_as_percent_of_the_mean_size": 0.9, "mean_absolute_difference_in_changes_between_members_as_percent_of_their_mean_size": 9.2}}}]}